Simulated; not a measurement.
{"formula": "MgGaAlTe3Se", "space_group": "P1", "property": "band gap's change with temperature", "method": {"name": "the non-adiabatic theory of Allen, Heine and Cardona, with r²SCAN's electrons and harmonic phonons from displaced atoms in a supercell, and a learned potential's thermal expansion", "program": "VASP 6.6.1, with our DFT code for the Born charges, the electronic permittivity and the expansion's effect on the gap; UPET 0.3.1 for the learned potentials; phonopy 4.13.0 to test the phonons; and our own scripts for the force constants, the longest polar waves, Fröhlich's estimate and the expansion", "known_error": "In our tests on tetrahedral group IV, III–V and II–VI semiconductors, 12 slopes near 300 K were typically 12% off measurement, mostly too gentle, and 15 zero-point shifts 40% off (most against the values in Miglio et al., arXiv:2011.12765), mostly too large in size, but other crystals may err far more: in LiH the method missed nearly all of the gap's measured fall from 0 to 300 K."}, "notes": ["Each shift, and each change of the cell, is from the static crystal, whose atoms are at rest. A band edge's shift is positive upward in energy. The edges' wave vectors are the ground state's, and a real or warm crystal may order its valleys otherwise. Excitons, spin–orbit coupling and the phonons' anharmonicity are left out.", "The thermal expansion is by the quasi-harmonic approximation to first order, in the learned potential PET-OMAD, on a structure that the potential relaxed and DFT didn't. Its strains are put on the cell that is given, and DFT gives their effect on the gap.", "Such potentials' expansions are typically 10 to 20% off measurement, and sometimes far more, and they often err on which axis expands more.", "The phonons were calculated in one supercell, of 56 atoms and with one wave vector for its electrons, and interpolated to a mesh of 16×14×16, with a correction for longer polar waves.", "The interpolation has the atoms' dipoles but not their quadrupoles, which overstates the piezoelectric coupling to sound, and can steepen the gap's fall by a few hundredths of a meV/K.", "With Te, spin–orbit coupling can change an edge and its shift.", "The vibrations are calculated without rVV10, in the cell that was relaxed with it.", "Fröhlich's binding, αħω, is what the field of the polar phonons alone would give a carrier at its band edge, and is only for comparison. Its mass is the square of the mean of √m over directions and over the edge's bands, a polar phonon's energy from the edge.", "A band edge's k is in the reciprocal vectors of the cell that is given.", "The gap at 300 K is the ground state's gap without spin–orbit coupling plus the shift, so it has that gap's error.", "The remaining notes are on the crystal's structure and ground state.", "The gap in r²SCAN+rVV10 is typically 20 to 30% too narrow, by our tests.", "With spin–orbit coupling a gap in r²SCAN+rVV10 is usually too narrow, so it needn't be nearer the real one than the gap without."], "caution": "Some of these results are doubtful; see the notes after them.", "structure": {"cell": {"a": 6.045, "b": 6.12, "c": 7.111, "alpha": 115.19, "beta": 113.92, "gamma": 90.94}, "sites": [["Mg", "1a", 0, 0, 0], ["Ga", "1a", 0.4735, 0.4727, 0.9912], ["Al", "1a", 0.2389, 0.712, 0.4775], ["Te", "1a", 0.0914, 0.5681, 0.7147], ["Te", "1a", 0.5966, 0.1132, 0.7126], ["Te", "1a", 0.8517, 0.858, 0.2654], ["Se", "1a", 0.377, 0.3757, 0.2534]], "relaxed_in": "r²SCAN+rVV10", "starting_structure": "a calculated one from the Open Quantum Materials Database"}, "values": {"slope_at_300_K_meV_per_K": -0.6, "zero_point_shift_meV": -86, "shift_at_300_K_meV": -220, "change_from_0_to_300_K_meV": -134, "band_gap_at_300_K_in_r²SCAN+rVV10_eV": 1.71, "by_vibrations_at_a_fixed_lattice": {"slope_at_300_K_meV_per_K": -0.64, "zero_point_shift_meV": -94, "shift_at_300_K_meV": -234}, "by_thermal_expansion": {"slope_at_300_K_meV_per_K": 0.04, "zero_point_shift_meV": 8, "shift_at_300_K_meV": 14}, "valence_edge_at_a_fixed_lattice": {"at": "a point near k = (0.24, −0.04, 0.14)", "slope_at_300_K_meV_per_K": 0.4, "zero_point_shift_meV": 56, "shift_at_300_K_meV": 145}, "conduction_edge_at_a_fixed_lattice": {"at": "the zone-boundary point k = (0, 0, 0.5)", "slope_at_300_K_meV_per_K": -0.24, "zero_point_shift_meV": -38, "shift_at_300_K_meV": -89}, "frohlich_coupling": {"hole": 0.85, "electron": 0.54}, "frohlich_binding_meV": {"hole": 26, "electron": 17}, "frohlich_mass_m_e": {"hole": 0.93, "electron": 0.39}, "mean_electronic_permittivity": 6.7, "mean_static_permittivity": 9.2, "mean_polar_phonon_meV": 31, "mean_phonon_meV": 20, "rms_displacement_along_one_axis_pm": {"Mg": {"0 K": 6.2, "300 K": 13.0}, "Al": {"0 K": 5.5, "300 K": 11.6}, "Ga": {"0 K": 4.6, "300 K": 11.3}, "Se": {"0 K": 4.6, "300 K": 11.6}, "Te": {"0 K": 4.2, "300 K": 11.5}}, "volume_change_in_a_learned_potential_percent": {"0 K": 0.39, "300 K": 0.95}, "axes_change_at_300_K_in_a_learned_potential_percent": {"a": 0.32, "b": 0.61, "c": 0.25}}, "ground_state": {"method": "r²SCAN+rVV10", "program": "our DFT code", "energy_above_hull_meV_per_atom": 27, "band_gap_eV": 1.93, "band_gap_with_spin_orbit_eV": 1.73, "magnetic_order": "none"}, "notes_on_the_results": {"notes": ["A second learned potential, PET-MAD, gives its own expansion, likewise of a structure that it relaxed, which moves the gap by +7 meV at 0 K and +13 meV at 300 K, with a slope of +0.032 meV/K.", "Halving that mesh moves the shifts at 0 and 300 K by 6 and 3 meV, and the slope by 0.05 meV/K.", "Another valley lies close to the valence edge, and may shift differently.", "In VASP's runs for the vibrations, the gap between the wave vectors of the ground state's edges is 1.94 eV before any shift."]}, "run_times": {"this_property": ["Our DFT code, r²SCAN single point (7 atoms, 96 k-points): 28 s on 4 vCPUs (Intel Xeon).", "Our DFT code, r²SCAN DFPT permittivity and Born charges with their ground state (7 atoms, 96 k-points, further k-points of its own for the field's response): 50 s on 16 vCPUs (AMD EPYC).", "The learned potential PET-OMAD, relaxation, and quasi-harmonic phonons in supercells (7-atom unit cell): 4.2 min on 4 vCPUs (AMD EPYC).", "Our DFT code, r²SCAN+rVV10 single point, 7 runs (7 atoms, 180 k-points): 6 to 26 s each on 16 vCPUs, summing to 95 s.", "Our DFT code, r²SCAN+rVV10 single point with band energies, 7 runs (7 atoms, 48 k-points): from 6 s to 32 s (both of those: bands at 97 k-points) on 16 vCPUs, summing to 1.8 min.", "Our DFT code, r²SCAN+rVV10 single point with band energies, 7 runs (7 atoms, 48 k-points): from 11 s (bands at 1 k-point) to 22 s (bands at 45 k-points) on 4 vCPUs (Intel Xeon), summing to 2.2 min.", "The learned potential PET-MAD, relaxation, and quasi-harmonic phonons in supercells (7-atom unit cell): 85 s on 4 vCPUs (AMD EPYC)."]}}